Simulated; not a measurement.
{"fragment": "CH3CH2O", "formula": "C2H5O", "covered_by": "Cl*, 6 in the cell, or 5.9 a nm²", "face": "Ru(0001)", "about": "Part of a network of reactions for the thermal atomic layer deposition of Ru on itself. The slab was cut from the crystal at rev-vdW-DF2's lattice (a = 2.711, c = 4.276 Å), and is 6.4 Å thick, with its lowest 50% of atoms held. In rev-vdW-DF2's tests of this slab with Cl, CO and an adatom, a finer k-mesh than the energies' moved an energy of adsorption by up to 0.01 eV (0.5%), a wider cell (where the site was the same) by 0.01 eV (0.6%), and more held layers by 0.07 eV (3.3%), where the percentages are of those energies' mean size.", "method": "Plane-wave PAW DFT in our DFT code. rev-vdW-DF2 made the structures and vibrations, from starts that learned potentials proposed, and r²SCAN+rVV10, optB88-vdW and RPBE are single points on those structures. optB88-vdW is close kin to rev-vdW-DF2, so their agreement shows little. RPBE has no dispersion, so it binds large fragments too weakly, to the slab and to each other. A star marks what is adsorbed. Energies are electronic, with no zero-point energy unless they say so. PET-MAD ran with D3 dispersion. The slab is Ru64, with its lowest 32 atoms held, in a cell of 1.02 nm² by 25 Å, with a dipole correction. Its k-mesh is 2×2 shifted for structures and 3×3 shifted for energies, which are extrapolated from a Gaussian smearing of 0.2 eV. Each energy had a search for lower electronic states. rev-vdW-DF2's also tested for a magnet, and the other methods have spin only where it found one. In a bond or a structure the slab's atoms are marked (s) and the layer's (l), and z is from the slab's highest atom under the layer alone. Atoms count as bonded within 1.22 times the sum of their covalent radii plus 0.1 Å, and hollows of different stacking aren't told apart. Wavenumbers are with the slab held still, so by the reduced mass the stretch of a bond to one of its atoms is too low, by up to about half where that atom is much the lighter. The layer is held still too, so the stretch of a heavy atom's bond to one of its light atoms can be several times too low. The layer's copies are spectators, and whatever the equation names is added to them. Every structure has that same count, which stay whole on the slab but are arranged anew, and its energy is taken against the layer alone, as its own search arranged it, which needn't be the lowest way. What is added can squeeze the spectators into the rest of a small cell, which can cost more than on a wide face at this coverage. Only a metal atom that is added, bare or in a complex, may bond to spectators, and not if one of its ligands is their like. Any other bond to one counts as another species, and so as another step. Whether such a layer would form, or last at a process's temperature, isn't tested here.", "the_layer_alone_in_rev-vdW-DF2": {"copies_by_their_bonds": {"Cl to 3 Ru": 4, "Cl to 2 Ru": 2}}, "known_errors": ["Against 9 binding energies of H, O and small molecules on Ru, Rh and Ir, derived from measurements, the mean absolute error was 0.33 eV (29% of the mean size) in rev-vdW-DF2, 0.49 (43%) in r²SCAN+rVV10, 0.33 (29%) in optB88-vdW and 0.29 (25%) in RPBE. In rev-vdW-DF2, all of them were too strong. RPBE's error is mostly that of NH₃ and two alkanes, which it binds too weakly or not at all. In rev-vdW-DF2, 7 differences between them of over 0.2 eV (0.61 on average) were 25% off, and 100% had the right sign. So rev-vdW-DF2 missed our pass mark (0.2 eV and 25%, with differences under 50% off and 85% right in sign). Trends between faces are barely tested. No measured case had a halogen, a precursor or a large ligand, or was on Mo or a compound.", "That check is of clean faces. Among spectators only two values were checked, water's binding among O on Ru and CO's barrier to burning among O on Rh (with 0.44 of a layer, against the measured 0.5), and the mean absolute error was 0.18 eV (20% of the mean size) in rev-vdW-DF2, 0.33 (37%) in r²SCAN+rVV10, 0.18 (21%) in optB88-vdW and 0.27 (30%) in RPBE. These are too few for a pass.", "A lower arrangement may exist. A fragment that is no step's reactant has seldom had such a start.", "Of 161 random states and tops on covered faces, a search twice as long from another seed found one lower by over 0.1 eV for 29 (18%), by 1.12 eV at most, and only a higher one for 25. It found one for 1 of the 2 that had none.", "In 14 random cases with no spin in the narrower cells, VASP's r²SCAN+rVV10 gave the saddles' heights over their two ends within 0.008 eV of this program's on average (1.0% of their mean size), and 0.04 eV at worst."], "search": "The learned potential PET-MAD relaxed 72 starts, and then 32 changes to the lowest. Some were set aside, as it broke up (5 starts). Another learned potential relaxed the lowest again. DFT relaxed 5 of the proposed structures.", "reaction": "2 CH4(g) + H2O(g) → CH3CH2O* + 2.5 H2(g)", "its_energy_eV": {"covered": {"rev-vdW-DF2": 1.15, "r²SCAN+rVV10": 1.21, "optB88-vdW": 0.97, "RPBE": 2.42, "range": "1.45 eV, 101% of their mean size (0.24 eV without RPBE)", "signs": "agree"}, "clean": {"rev-vdW-DF2": 0.7, "r²SCAN+rVV10": 0.72, "optB88-vdW": 0.62, "RPBE": 1.83}}, "rise_from_the_clean_face_eV": {"rev-vdW-DF2": 0.44, "r²SCAN+rVV10": 0.49, "optB88-vdW": 0.35, "RPBE": 0.59, "range": "0.24 eV, 51% of their mean size (0.14 eV without RPBE)", "signs": "agree"}, "in_rev-vdW-DF2": {"bonded": "O to 3 Ru", "bonded_on_the_clean_face": "O to 3 Ru", "bonds_to_the_slab_Å": {"O8–Ru(s)": [2.09, 2.17, 2.2]}, "own_bonds_Å": {"C1–H2": 1.1, "C1–H3": 1.1, "C1–H4": 1.1, "C1–C5": 1.51, "C5–H6": 1.1, "C5–H7": 1.1, "C5–O8": 1.45}, "bader_charge_e": -0.42, "bader_charges_e": {"C1": 0.02, "H2": 0.02, "H3": 0.02, "H4": 0.02, "C5": 0.44, "H6": 0.03, "H7": 0.03, "O8": -1.01}, "work_function_eV": {"the_layer_alone": 5.26, "with_it": 4.86}, "wavenumbers_cm-1": "53 100 114 184 227 292 354 479 787 835 981 1072 1117 1252 1328 1358 1425 1426 1445 2930 2942 2975 3008 3039", "to_the_nearest_spectators_Å": ["H4–Cl(l) 2.71", "H6–Cl(l) 2.81", "H2–Cl(l) 3.04"], "structure_Å": "C1 0.00 0.00 3.55; H2 0.94 -0.36 3.11; H3 0.15 0.13 4.63; H4 -0.78 -0.76 3.39; C5 -0.39 1.33 2.94; H6 0.37 2.10 3.15; H7 -1.37 1.68 3.31; O8 -0.49 1.24 1.50; Ru(s) -1.98 0.50 0.05; Ru(s) 0.75 0.49 -0.01; Ru(s) -0.58 2.86 0.05; Cl(l) -1.43 -3.02 2.04; Cl(l) -0.43 4.52 1.97; Cl(l) 3.44 -1.73 2.05"}, "run_times": ["a search for a fragment's layers with the learned potential PET-MAD (77 atoms): 969 s on 16 vCPUs (AMD EPYC).", "anneals by molecular dynamics, and relaxations with a learned potential, and not DFT (70 atoms): 92 s on one shared H100.", "relaxations with a learned potential, and not DFT, 2 runs (70 to 78 atoms): 1 s each on one shared H100.", "rev-vdW-DF2 relaxation of a slab in our DFT code, 9 runs (70 to 78 atoms): 33 to 369 s each on 16 vCPUs (AMD EPYC, Intel Xeon).", "rev-vdW-DF2 single point on a slab in our DFT code, with a search for lower electronic states, 4 runs (70 to 78 atoms): 27 to 410 s each on 16 vCPUs (AMD EPYC, Intel Xeon).", "a search for a fragment's poses with the learned potential PET-MAD (72 atoms): 322 s on 16 vCPUs (AMD EPYC).", "a search for a fragment's poses among spectators with the learned potential PET-MAD (78 atoms): 322 s on 16 vCPUs (Intel Xeon).", "r²SCAN+rVV10 single point on a slab in our DFT code, with a search for lower electronic states, 2 runs (70 to 78 atoms): 141 to 419 s each on 16 vCPUs (AMD EPYC, Intel Xeon).", "optB88-vdW single point on a slab in our DFT code, with a search for lower electronic states, 2 runs (70 to 78 atoms): 41 to 139 s each on 16 vCPUs (AMD EPYC).", "RPBE single point on a slab in our DFT code, with a search for lower electronic states, 2 runs (70 to 78 atoms): 38 to 68 s each on 16 vCPUs (AMD EPYC).", "rev-vdW-DF2 force constants of an adsorbate by finite differences in our DFT code, 2 runs (78 atoms): 444 to 700 s each on 16 vCPUs (AMD EPYC, Intel Xeon)."]}